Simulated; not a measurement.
{"formula": "Ag2BeSnSe4", "space_group": "I-42m", "property": "point defect", "of": {"defect": "Be on Sn's site"}, "method": {"name": "HSE06 supercell at one k-point, with the atoms held where r²SCAN+rVV10 left them after a search in PBEsol, and corrected for its size", "program": "VASP 6.6.1, with our DFT code for the band gap and the permittivities, and pydefect 0.10.1 for the correction"}, "notes": ["Each charge's spin was chosen at a k-point that splits degenerate levels, and in PBEsol unless another came close there, so a higher one may be the true one. Only the nearest neighbours are listed, so longer bonds may be left out.", "The remaining notes are on the crystal's structure and ground state.", "The ground state's two gaps alone don't show whether spin–orbit coupling has inverted the bands.", "r²SCAN+rVV10 puts Cu's and Ag's filled d levels too high, so such a compound's gap is typically 0.6 to 1.1 eV too narrow, and can close."], "caution": "Some of these results are doubtful; see the notes after them.", "structure": {"cell": {"a": 5.52, "c": 12.643}, "sites": [["Ag", "4d", 0, 0.5, 0.25], ["Be", "2a", 0, 0, 0], ["Sn", "2b", 0, 0, 0.5], ["Se", "8i", 0.2254, 0.2254, 0.1116]], "relaxed_in": "r²SCAN+rVV10", "starting_structure": "a calculated one, made by putting other elements into a structure from the Materials Project or the Crystallography Open Database and relaxing it with the learned potential PET-OMat"}, "values": {"host_band_gap_eV": 0.72, "stable_charges": [0, -1, -2], "further_charges_may_be_stable": true, "transition_levels": [{"charges": "0/-1", "above_valence_band_eV": null, "below_conduction_band_eV": null}, {"charges": "-1/-2", "above_valence_band_eV": 0.69, "below_conduction_band_eV": 0.03}]}, "ground_state": {"method": "r²SCAN+rVV10", "program": "our DFT code", "energy_above_hull_meV_per_atom": 54, "magnetic_order": "none"}, "notes_on_the_results": {"notes": ["Charges from +2 to −2 were calculated, in a supercell of 48 atoms whose images lie 10.8 Å apart. There, at one mean-value k-point, away from Γ, VASP relaxed 15 defect structures with PBEsol, and then, with r²SCAN+rVV10, the best at each charge that the defect held. A relaxation stops, often at its first step in the second functional, once it is predicted to gain under 4 meV more in the first or 8 meV in the second, and that gain is counted. One that runs out of steps may have up to 50 meV left. The size correction (after Kumagai and Oba) uses a static permittivity of 9.5 to 12.0 by axis, from our DFT code's perturbation theory with r²SCAN. That functional gives this crystal a direct gap of only 0.19 eV, so the permittivity is a rough one, from a coarse k-mesh that avoids the points of high symmetry.", "VASP then ran HSE06 on four of the defect's structures and on the perfect cell, with the atoms held. Those are the states that were stable in r²SCAN or might become so, and the hybrid hasn't tested any other charge. The valence-band top is the perfect cell's highest level, moved by r²SCAN's step from its k-point to the true top, and the gap of 0.7 eV is HSE06's by our DFT code. These values leave out spin–orbit coupling, which narrows the ground state's gap by 0.06 eV.", "A carrier is widely spread in the hybrid. In so small a cell its exchange with itself and the size correction then make its level too deep, so that isn't settled. In our tests such acceptors came out 0.15 to 0.35 eV deeper than measured.", "A charge of +1 isn't counted, since its last carriers are probably the band's own, which only so small a cell holds near the defect.", "As the Fermi level rises through the gap, the defect's charge seems to go from +1 to 0, then −1, then −2. (+1/0) isn't settled, and came out 0.06 eV above the valence-band top and 0.66 eV below the conduction-band bottom. (0/−1) isn't settled, and came out 0.32 eV above the valence-band top and 0.40 eV below the conduction-band bottom. (−1/−2) lies 0.69 eV above the valence-band top and 0.03 eV below the conduction-band bottom.", "Counting from the valence-band top, the study from r²SCAN+rVV10's energies, in the same gap, has (0/−1) at 0.15 eV. Not all of that study's levels are settled.", "At a charge of −2, it has 4 Se at 2.27 Å, where Sn had 4 Se at 2.57 Å. At a charge of −1, with one unpaired electron and 32% of the atoms' spin on three Se, it has 4 Se at 2.26 Å, where Sn had 4 Se at 2.57 Å. At a charge of 0, with two unpaired electrons and 43% of the atoms' spin on six Se, it has 4 Se at 2.27 Å, where Sn had 4 Se at 2.57 Å. At a charge of +1, with one unpaired electron and 56% of the atoms' spin on eight Se, it has 4 Se at 2.27 Å, where Sn had 4 Se at 2.57 Å.", "At a charge of +1 and 0 a carrier has a wide orbital, which in so small a cell gains up to 0.11 eV too much by exchange with itself, so it may be bound that much less.", "That near the conduction-band bottom, and at so high a charge, (−1/−2) may not lie in the gap at all, given the error of the correction for the cell's size. Not every starting structure settled in the search for a distortion that traps a hole at a charge of −2, so a lower state at a charge of −1 may have been missed."], "on_the_method": {"known_error": "This sort of defect wasn't checked systematically, but donors' levels deeper than 0.1 eV were 0.3 eV from measured ones on average, and anion vacancies' 0.5 eV."}}, "run_times": {"this_property": ["Our DFT code, r²SCAN single point, 2 runs (8 atoms): 7 s (75 k-points) and 14 s (200 k-points) on 4 vCPUs (AMD EPYC).", "Our DFT code, r²SCAN single point with band energies, 3 runs (8 atoms, 147 k-points): from 9 s (bands at 3 k-points) to 18 s (bands at 70 k-points) on 4 vCPUs (AMD EPYC), summing to 37 s.", "Our DFT code, HSE06 single point with band energies, 2 runs (8 atoms, 75 k-points): 51 s (bands at 1 k-point) and 80 s (bands at 3 k-points) on 16 vCPUs (AMD EPYC).", "Our DFT code, HSE06 single point (8 atoms, 75 k-points): 19 s on 16 vCPUs (AMD EPYC).", "Our DFT code, r²SCAN single point with band energies (8 atoms, 147 k-points, bands at 4 k-points): 10 s on 4 vCPUs (Intel Xeon 6975P-C).", "Our DFT code, r²SCAN DFPT permittivity and Born charges with their ground state (8 atoms, 75 k-points): 32 min on 4 vCPUs (Intel Xeon Platinum 8124M).", "Our DFT code, r²SCAN DFPT Γ-point phonons with their ground state (8 atoms, 75 k-points): 54 min on 4 vCPUs (Intel Xeon 6975P-C).", "pydefect, finite-size charge corrections, 19 runs: 2 to 3 s each on 4 vCPUs (AMD EPYC), summing to 40 s.", "Its runs, timed or not, include those on the perfect crystal, and the semilocal search for the defect's structures."]}}